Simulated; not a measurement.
{"material": "amorphous Ti₀.₈Zn₀.₂O₁.₈ on monolayer WS₂", "family": "amorphous insulators on monolayer channels", "design": {"channel": "WS2", "host": "Ti", "guest": "Zn", "share": 0.2, "nitrogen": 0}, "what": "one periodic stack of amorphous Ti₀.₈Zn₀.₂O₁.₈ and monolayer WS₂, with two interfaces", "formula": "Ti36W12Zn9H8O85S24", "method": "A stack is periodic, with one perfect trigonal prismatic sheet of 12 formula units between the two faces of a film of the insulator. The film was melted and quenched alone by the learned potential PET-MAD, with every mass set to 25 u, and four hydrogens on each face, which extra anions balance (two H₂O in an oxide). Restraints kept it within 21 Å, the anions apart, and each hydrogen on an anion near its face. That potential, with D3's dispersion, laid the sheet on the film and set the stack's height. Then r²SCAN+rVV10 relaxed its atoms for up to about eight steps at Γ, and r²SCAN at one other k-point lined up the sheet and the film's middle by the potentials at their atoms. The insulator's edges are medians over 6 cells of the glass alone, which PET-MAD quenched and r²SCAN relaxed. They are from PBE0 with 1/ε∞ of exact exchange, in one snapshot of PET-MAD's zero-point and 300 K vibrations. The sheet is cut from the 2H crystal, as r²SCAN+rVV10 relaxes that. Its edges are the free sheet's in HSE06, each moved as spin–orbit coupling moves r²SCAN's. The code is our DFT code, but for the crystal, the spin–orbit shifts and the glass's ε∞, which are VASP's.", "check_against_measurements": {"summary": "This method failed its check, against 20 barriers for holes by photoemission on MoS₂ and WS₂ of one or more layers. A change of insulator was 1.31 eV off (root mean square), where 0.5 was allowed and predicting no change gives 1.28. The values were 1.0 eV off, and the worst, one each of TiO₂ and ZnO, 2.5 eV. Three changes of channel on silica were 0.95 eV off, against 0.57. Six conduction edges by internal photoemission were from 0.4 eV too low to 1.4 eV too high. These figures are from before hydrogen was tethered to the anions in the melt. The channel's gap, which the barrier for electrons subtracts, is unchecked, as are the density, the permittivity and the bonds.", "properties": {}}, "caveats": ["The barriers rest on the dipoles of the film's faces, which the potential and the assumed amount of hydrogen set, and the standard errors leave that out. The potential feels no long-range field, and nothing keeps a film unpolarised. So a stack's barriers are for the film's middle, between faces whose own can differ by 2 eV. An insulator that is grown on a sheet may meet it quite differently, and its screening of the sheet's gap isn't included.", "A stack has a gap if r²SCAN gives it over 0.3 eV at its one k-point. The others are averaged in, and the mean is unsound if they are the majority.", "By our own rule, a cell is partly crystallised if its cations' strongest Bragg peak is over half a perfect crystal's. Glassy ones have 0.15 to 0.4 of it, and some lie between.", "The hybrid's gaps of these glasses can miss those of real films by about 2 eV either way. Silica's is 9.9 eV against a measured 8.9 (Afanas'ev and Stesmans, 2000).", "The quick quench leaves defects in some films, such as molecules of water, or silicon with under four anions."], "this_stack": {"electron_barrier_ev": -0.013, "hole_barrier_ev": 2.59, "r2scan_gap_at_one_k_point_ev": 1.457}, "mean_of_all_stacks": {"electron_barrier_ev": 0.301, "hole_barrier_ev": 2.275, "percent_with_a_gap": 100.0}, "partly_crystallised": false, "strongest_bragg_peak_of_the_cations": 0.26, "closest_pair_across_without_hydrogen": {"atoms": "S–O", "angstrom": 2.81}, "hydrogens_on_no_anion": 0, "oxygens_with_two_or_more_hydrogens": 2, "quench_ps": 15.0, "structure_from_learned_potential": {"lattice_angstrom": [[10.97, 0.0, 0.0], [-5.485, 9.5, 0.0], [0.0, 0.0, 25.099]], "sites_fractional": [["W", 0.1646, 0.6598, 0.0632], ["S", 0.8308, 0.326, 0.0015], ["S", 0.8316, 0.3258, 0.1256], ["W", 0.3301, 0.9918, 0.0638], ["S", 0.9971, 0.6589, 0.0012], ["S", 0.9981, 0.6594, 0.1258], ["W", 0.1636, 0.1581, 0.0626], ["S", 0.8313, 0.8257, 0.001], ["S", 0.8312, 0.827, 0.1256], ["W", 0.3312, 0.4928, 0.0625], ["S", 0.9975, 0.1595, 0.0005], ["S", 0.9968, 0.1583, 0.1245], ["W", 0.4975, 0.8261, 0.0634], ["S", 0.164, 0.4925, 0.0008], ["S", 0.1649, 0.4927, 0.1248], ["W", 0.4985, 0.3255, 0.0626], ["S", 0.1649, 0.9922, 0.001], ["S", 0.164, 0.9939, 0.1259], ["W", 0.6644, 0.6603, 0.0636], ["S", 0.3315, 0.3254, 0.0003], ["S", 0.332, 0.3255, 0.1233], ["W", 0.8303, 0.9921, 0.0628], ["S", 0.4982, 0.6599, 0.0009], ["S", 0.496, 0.6587, 0.1253], ["W", 0.6641, 0.159, 0.0634], ["S", 0.3314, 0.8264, 0.0012], ["S", 0.3312, 0.8255, 0.1259], ["W", 0.8315, 0.4929, 0.0637], ["S", 0.4971, 0.1575, 0.0016], ["S", 0.4978, 0.16, 0.1256], ["W", 0.9981, 0.8263, 0.0635], ["S", 0.6655, 0.4942, 0.0017], ["S", 0.6636, 0.4924, 0.1255], ["W", 0.9978, 0.3257, 0.0632], ["S", 0.6636, 0.9929, 0.001], ["S", 0.6642, 0.9928, 0.1255], ["O", 0.5292, 0.4, 0.7263], ["Ti", 0.9662, 0.2428, 0.4475], ["O", 0.1273, 0.9695, 0.8717], ["O", 0.3783, 0.6622, 0.3364], ["Ti", 0.5846, 0.807, 0.7696], ["O", 0.9353, 0.0452, 0.4778], ["Ti", 0.8545, 0.1465, 0.652], ["Ti", 0.9404, 0.9476, 0.7279], ["O", 0.7145, 0.4554, 0.4197], ["O", 0.3353, 0.1116, 0.7196], ["Ti", 0.1844, 0.6523, 0.6315], ["Ti", 0.5929, 0.5597, 0.5588], ["Ti", 0.4084, 0.6282, 0.4046], ["Zn", 0.513, 0.9861, 0.3934], ["O", 0.7304, 0.5595, 0.5168], ["O", 0.9241, 0.1237, 0.5752], ["O", 0.2994, 0.836, 0.6548], ["Ti", 0.2948, 0.2762, 0.3767], ["Ti", 0.5282, 0.2939, 0.8482], ["O", 0.2904, 0.4386, 0.4099], ["Ti", 0.8057, 0.2039, 0.3402], ["Ti", 0.5254, 0.206, 0.7174], ["O", 0.1707, 0.306, 0.2136], ["O", 0.6864, 0.8478, 0.5043], ["O", 0.7758, 0.5522, 0.6187], ["Ti", 0.1868, 0.7563, 0.4257], ["O", 0.2084, 0.5896, 0.5642], ["O", 0.9204, 0.2401, 0.2843], ["O", 0.681, 0.7049, 0.322], ["O", 0.6506, 0.3258, 0.9026], ["O", 0.913, 0.4683, 0.5483], ["O", 0.3556, 0.2923, 0.8192], ["Ti", 0.2302, 0.6819, 0.311], ["Ti", 0.6077, 0.7367, 0.6475], ["Ti", 0.8937, 0.8317, 0.3318], ["O", 0.1993, 0.3017, 0.3236], ["O", 0.1501, 0.5286, 0.2692], ["Zn", 0.2618, 0.5521, 0.7527], ["O", 0.8316, 0.9544, 0.3066], ["O", 0.4466, 0.6174, 0.7878], ["O", 0.6347, 0.3154, 0.6585], ["Ti", 0.0359, 0.9489, 0.4414], ["O", 0.2101, 0.2005, 0.5389], ["O", 0.0171, 0.556, 0.6627], ["O", 0.6597, 0.2692, 0.5214], ["Ti", 0.6993, 0.5108, 0.6889], ["O", 0.5423, 0.0535, 0.7037], ["Zn", 0.2136, 0.8975, 0.5432], ["O", 0.4449, 0.5631, 0.523], ["O", 0.5665, 0.613, 0.4203], ["O", 0.1112, 0.3596, 0.4976], ["O", 0.2637, 0.0288, 0.6021], ["O", 0.3319, 0.133, 0.3322], ["O", 0.775, 0.8889, 0.7664], ["O", 0.0646, 0.036, 0.7774], ["O", 0.9902, 0.946, 0.5944], ["Ti", 0.8584, 0.9247, 0.5394], ["Ti", 0.3576, 0.1954, 0.5676], ["Ti", 0.9869, 0.341, 0.5537], ["Ti", 0.6484, 0.5605, 0.3716], ["O", 0.9877, 0.6148, 0.4521], ["Zn", 0.9348, 0.7541, 0.6259], ["O", 0.6023, 0.4827, 0.8298], ["O", 0.5858, 0.8402, 0.3896], ["O", 0.0944, 0.6284, 0.3644], ["O", 0.3111, 0.6877, 0.452], ["O", 0.1117, 0.3349, 0.6155], ["O", 0.5337, 0.8999, 0.8113], ["Ti", 0.2042, 0.9446, 0.321], ["O", 0.2773, 0.3801, 0.7283], ["Ti", 0.1087, 0.345, 0.2739], ["Ti", 0.093, 0.1384, 0.6052], ["Ti", 0.5665, 0.2987, 0.4599], ["O", 0.849, 0.6289, 0.347], ["O", 0.1499, 0.1364, 0.4155], ["O", 0.2832, 0.2513, 0.6357], ["Ti", 0.9464, 0.4472, 0.7233], ["Ti", 0.2905, 0.4168, 0.6551], ["Ti", 0.9249, 0.6364, 0.5167], ["O", 0.0574, 0.7287, 0.5738], ["O", 0.6069, 0.0081, 0.4655], ["O", 0.4997, 0.4058, 0.3419], ["O", 0.6343, 0.0444, 0.3246], ["O", 0.7109, 0.9664, 0.649], ["Zn", 0.2335, 0.1929, 0.756], ["Ti", 0.7327, 0.9294, 0.4383], ["O", 0.4566, 0.488, 0.2382], ["O", 0.705, 0.6868, 0.695], ["Zn", 0.4884, 0.0306, 0.8251], ["O", 0.2646, 0.5746, 0.6725], ["O", 0.4206, 0.3243, 0.4482], ["O", 0.4783, 0.7712, 0.5986], ["O", 0.0445, 0.9107, 0.2853], ["O", 0.5796, 0.2221, 0.7908], ["O", 0.5154, 0.7912, 0.7021], ["O", 0.8261, 0.273, 0.6077], ["Ti", 0.8822, 0.4975, 0.3826], ["O", 0.2464, 0.8353, 0.2769], ["O", 0.527, 0.3683, 0.5716], ["O", 0.8718, 0.2566, 0.7098], ["O", 0.5472, 0.1781, 0.4093], ["O", 0.5573, 0.0569, 0.5944], ["O", 0.8327, 0.1024, 0.3984], ["Zn", 0.2153, 0.9519, 0.6752], ["Ti", 0.4655, 0.4574, 0.7839], ["O", 0.4833, 0.5432, 0.6316], ["O", 0.4014, 0.0971, 0.8721], ["Zn", 0.5428, 0.2492, 0.3376], ["O", 0.0703, 0.8711, 0.3786], ["O", 0.0158, 0.8495, 0.6931], ["Ti", 0.5057, 0.9325, 0.6487], ["O", 0.858, 0.236, 0.4984], ["O", 0.4113, 0.1218, 0.5093], ["O", 0.9328, 0.8239, 0.5031], ["Ti", 0.7292, 0.366, 0.5861], ["O", 0.3133, 0.8743, 0.3757], ["O", 0.5588, 0.8094, 0.2474], ["O", 0.0818, 0.5112, 0.7704], ["O", 0.7522, 0.3422, 0.3328], ["O", 0.816, 0.5043, 0.7365], ["O", 0.7186, 0.748, 0.5885], ["O", 0.9922, 0.0969, 0.6772], ["O", 0.1719, 0.8896, 0.4674], ["O", 0.9401, 0.3577, 0.3955], ["Zn", 0.297, 0.3786, 0.4881], ["Ti", 0.5362, 0.0539, 0.5215], ["Ti", 0.379, 0.7011, 0.5356], ["O", 0.3749, 0.8673, 0.5283], ["Ti", 0.6448, 0.8638, 0.3118], ["O", 0.8538, 0.863, 0.4051], ["H", 0.4713, 0.4657, 0.2745], ["H", 0.5353, 0.4967, 0.218], ["H", 0.2737, 0.3547, 0.2147], ["H", 0.5162, 0.7105, 0.2382], ["H", 0.7255, 0.4207, 0.9084], ["H", 0.0911, 0.9847, 0.8379], ["H", 0.2964, 0.0444, 0.874], ["H", 0.0611, 0.8768, 0.8842]]}, "structure_after_r2scan": {"lattice_angstrom": [[10.97, 0.0, 0.0], [-5.485, 9.5, 0.0], [0.0, 0.0, 25.099]], "sites_fractional": [["W", 0.1844, 0.6557, 0.0615], ["S", 0.8509, 0.3223, 0.9994], ["S", 0.8516, 0.322, 0.1244], ["W", 0.3509, 0.9886, 0.0623], ["S", 0.0172, 0.6555, 0.9993], ["S", 0.0182, 0.6556, 0.1245], ["W", 0.1834, 0.1548, 0.0612], ["S", 0.8512, 0.8215, 0.9988], ["S", 0.8504, 0.8228, 0.1242], ["W", 0.3509, 0.4888, 0.0609], ["S", 0.0173, 0.1554, 0.9984], ["S", 0.0153, 0.1531, 0.123], ["W", 0.5173, 0.8224, 0.0615], ["S", 0.184, 0.489, 0.9987], ["S", 0.1847, 0.4894, 0.1235], ["W", 0.518, 0.3217, 0.0613], ["S", 0.1846, 0.9878, 0.9996], ["S", 0.1837, 0.9893, 0.1245], ["W", 0.6843, 0.6561, 0.0617], ["S", 0.3512, 0.3215, 0.9984], ["S", 0.3513, 0.3216, 0.1228], ["W", 0.8501, 0.9883, 0.0608], ["S", 0.518, 0.6561, 0.9988], ["S", 0.5168, 0.6554, 0.1237], ["W", 0.6843, 0.1554, 0.0618], ["S", 0.3508, 0.8229, 0.9991], ["S", 0.3509, 0.8215, 0.1245], ["W", 0.8513, 0.489, 0.0621], ["S", 0.5171, 0.1539, 0.9996], ["S", 0.518, 0.1559, 0.1245], ["W", 0.0174, 0.822, 0.062], ["S", 0.6849, 0.49, 0.9997], ["S", 0.6836, 0.4889, 0.1243], ["W", 0.0177, 0.3219, 0.0614], ["S", 0.6833, 0.9891, 0.9987], ["S", 0.6844, 0.9885, 0.124], ["O", 0.5222, 0.3946, 0.7263], ["Ti", 0.9596, 0.243, 0.4477], ["O", 0.1302, 0.0079, 0.8755], ["O", 0.3692, 0.6584, 0.3365], ["Ti", 0.5777, 0.8102, 0.7698], ["O", 0.93, 0.0458, 0.4785], ["Ti", 0.8431, 0.1443, 0.6517], ["Ti", 0.9365, 0.9552, 0.7284], ["O", 0.7086, 0.455, 0.4212], ["O", 0.3278, 0.1082, 0.7208], ["Ti", 0.1762, 0.651, 0.6316], ["Ti", 0.5868, 0.5623, 0.5589], ["Ti", 0.4021, 0.6278, 0.4047], ["Zn", 0.5084, 0.9871, 0.3934], ["O", 0.7265, 0.5631, 0.5177], ["O", 0.9164, 0.1252, 0.5756], ["O", 0.2903, 0.8339, 0.6561], ["Ti", 0.288, 0.2749, 0.3768], ["Ti", 0.5335, 0.2996, 0.8484], ["O", 0.2857, 0.4388, 0.4104], ["Ti", 0.8015, 0.2038, 0.3406], ["Ti", 0.5178, 0.2036, 0.718], ["O", 0.1693, 0.3002, 0.2136], ["O", 0.682, 0.8471, 0.5052], ["O", 0.7705, 0.5525, 0.6195], ["Ti", 0.1823, 0.7558, 0.4255], ["O", 0.1989, 0.5879, 0.564], ["O", 0.9143, 0.2359, 0.2846], ["O", 0.6764, 0.7058, 0.3234], ["O", 0.6646, 0.3246, 0.8976], ["O", 0.9086, 0.4716, 0.5486], ["O", 0.3577, 0.2984, 0.819], ["Ti", 0.2205, 0.6743, 0.31], ["Ti", 0.6029, 0.7372, 0.6487], ["Ti", 0.8897, 0.831, 0.3319], ["O", 0.1936, 0.303, 0.324], ["O", 0.1404, 0.5224, 0.2679], ["Zn", 0.2583, 0.551, 0.7535], ["O", 0.8308, 0.9559, 0.3073], ["O", 0.4437, 0.6195, 0.788], ["O", 0.6258, 0.3125, 0.6574], ["Ti", 0.0295, 0.9486, 0.4416], ["O", 0.2032, 0.1973, 0.5387], ["O", 0.0086, 0.5517, 0.6624], ["O", 0.654, 0.2697, 0.5226], ["Ti", 0.6921, 0.507, 0.6889], ["O", 0.5371, 0.0529, 0.7031], ["Zn", 0.2066, 0.8986, 0.5431], ["O", 0.437, 0.5625, 0.5231], ["O", 0.562, 0.6151, 0.4217], ["O", 0.105, 0.3582, 0.4972], ["O", 0.2654, 0.029, 0.6025], ["O", 0.3265, 0.133, 0.3331], ["O", 0.7679, 0.8933, 0.7648], ["O", 0.0596, 0.0454, 0.7776], ["O", 0.9887, 0.951, 0.5941], ["Ti", 0.8551, 0.9288, 0.5398], ["Ti", 0.3519, 0.1955, 0.5682], ["Ti", 0.9822, 0.3446, 0.5533], ["Ti", 0.6436, 0.5614, 0.3733], ["O", 0.982, 0.6149, 0.4522], ["Zn", 0.9256, 0.7574, 0.6255], ["O", 0.607, 0.4871, 0.8285], ["O", 0.5786, 0.8392, 0.3893], ["O", 0.0888, 0.6288, 0.3643], ["O", 0.306, 0.6878, 0.4525], ["O", 0.1093, 0.3381, 0.6141], ["O", 0.5229, 0.9022, 0.8101], ["Ti", 0.2, 0.9434, 0.321], ["O", 0.2748, 0.3819, 0.7279], ["Ti", 0.1021, 0.3394, 0.2723], ["Ti", 0.088, 0.1443, 0.6052], ["Ti", 0.5584, 0.2962, 0.4607], ["O", 0.843, 0.6278, 0.3483], ["O", 0.142, 0.1364, 0.4154], ["O", 0.2763, 0.2505, 0.6356], ["Ti", 0.9392, 0.4451, 0.7236], ["Ti", 0.2869, 0.4198, 0.6551], ["Ti", 0.9205, 0.6392, 0.5167], ["O", 0.051, 0.7309, 0.5748], ["O", 0.5991, 0.0052, 0.466], ["O", 0.4953, 0.4072, 0.3432], ["O", 0.6304, 0.0442, 0.3253], ["O", 0.7031, 0.9622, 0.6494], ["Zn", 0.2331, 0.1976, 0.757], ["Ti", 0.7251, 0.9261, 0.4385], ["O", 0.4499, 0.4981, 0.241], ["O", 0.6877, 0.6772, 0.6973], ["Zn", 0.4779, 0.0292, 0.8303], ["O", 0.2576, 0.5735, 0.6726], ["O", 0.4115, 0.3202, 0.448], ["O", 0.4697, 0.7675, 0.5991], ["O", 0.0392, 0.9052, 0.2848], ["O", 0.5729, 0.2195, 0.7909], ["O", 0.5067, 0.7905, 0.7022], ["O", 0.8228, 0.2758, 0.6073], ["Ti", 0.8752, 0.4966, 0.3835], ["O", 0.2437, 0.8332, 0.2782], ["O", 0.5201, 0.3713, 0.5699], ["O", 0.861, 0.2544, 0.7094], ["O", 0.5416, 0.1785, 0.4095], ["O", 0.5564, 0.0541, 0.5948], ["O", 0.8246, 0.1005, 0.3995], ["Zn", 0.207, 0.9518, 0.6752], ["Ti", 0.4679, 0.4616, 0.7844], ["O", 0.477, 0.5422, 0.6311], ["O", 0.3994, 0.1072, 0.8749], ["Zn", 0.5376, 0.2508, 0.3376], ["O", 0.0642, 0.8731, 0.3782], ["O", 0.007, 0.8531, 0.693], ["Ti", 0.4958, 0.9286, 0.6494], ["O", 0.8519, 0.2387, 0.4987], ["O", 0.4066, 0.1216, 0.5097], ["O", 0.9277, 0.8257, 0.5035], ["Ti", 0.724, 0.3669, 0.5865], ["O", 0.3081, 0.8769, 0.3772], ["O", 0.5567, 0.8055, 0.2483], ["O", 0.0772, 0.5096, 0.7694], ["O", 0.7469, 0.3418, 0.3342], ["O", 0.8094, 0.5026, 0.7367], ["O", 0.7171, 0.7502, 0.5908], ["O", 0.9845, 0.1003, 0.6766], ["O", 0.165, 0.8885, 0.4672], ["O", 0.9361, 0.3572, 0.3956], ["Zn", 0.2907, 0.3767, 0.488], ["Ti", 0.5306, 0.0526, 0.5225], ["Ti", 0.3707, 0.6999, 0.5358], ["O", 0.3674, 0.8669, 0.5294], ["Ti", 0.643, 0.8649, 0.312], ["O", 0.8472, 0.8615, 0.406], ["H", 0.4647, 0.4717, 0.2766], ["H", 0.5278, 0.5069, 0.22], ["H", 0.2725, 0.3542, 0.2144], ["H", 0.5088, 0.7046, 0.2412], ["H", 0.75, 0.4105, 0.906], ["H", 0.0888, 0.0113, 0.8412], ["H", 0.2944, 0.0638, 0.8763], ["H", 0.0622, 0.9248, 0.894]]}, "definitions": "The barrier for holes is the channel's valence edge less the insulator's, and that for electrons is the insulator's conduction edge less the channel's. By our own rule, the glass's valence edge passes over one filled level for every 20 anions, which in oxides usually puts it 0.2 to 0.7 eV under the highest, and with nitrogen can put it further. Its conduction edge passes over up to as many empty levels that are spread over fewer than ten atoms.", "run_times": ["r²SCAN and HSE06 on the channel in our DFT code, 2 runs (3 to 12 atoms): 22 to 28 s each on 16 vCPUs (AMD EPYC, Intel Xeon).", "melt, quench and vibrations of the glass with PET-MAD, 6 runs (112 atoms): 2,624 to 3,456 s each on 4 vCPUs (AMD EPYC).", "r²SCAN relaxation of the glass in our DFT code, 6 runs (112 atoms): 181 to 658 s each on 16 vCPUs (AMD EPYC, Intel Xeon).", "levels of the glass in our DFT code, once with HSE06 and twice with dielectric-dependent PBE0, 6 runs (112 atoms): 344 to 886 s each on 16 vCPUs (AMD EPYC, Intel Xeon).", "melt and quench of the film with PET-MAD, 16 runs (138 atoms): 922 to 3,727 s each on 4 vCPUs (AMD EPYC, Intel Xeon).", "relaxation of the sheet on the film with PET-MAD and D3, 16 runs (174 atoms): 472 to 1,337 s each on 4 vCPUs (AMD EPYC).", "r²SCAN+rVV10 relaxation of the stack in our DFT code, 15 runs (174 atoms): 68 to 162 s each on 16 vCPUs (AMD EPYC, Intel Xeon).", "r²SCAN+rVV10 relaxation of the stack in our DFT code, with no result as it stopped with an error, 2 runs: 133 to 184 s each on 16 vCPUs (AMD EPYC)."]}